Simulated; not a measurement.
{"formula": "La2Se2S", "space_group": "Cmc2_1", "property": "large polarons", "method": {"name": "r²SCAN+rVV10, by Fröhlich's model and Feynman's solution of it, from the band masses, the Born charges and the vibrations at Γ, with the response to a field in r²SCAN", "program": "dft", "known_error": "In our tests on six simple semiconductors and halides, the electrons' coupling lay within 20% of the value that follows from measurements in five (listed by Devreese, arXiv:cond-mat/0004497) and was half of it in CuCl (whose measured phonon we took from memory), and holes, edges of d or f bands and compounds of Pb, Bi or Po weren't tested."}, "notes": ["Spin–orbit coupling is left out. Where an edge is made of the levels of Se, other than s levels, it can change that carrier's mass severalfold, and the other values change with the mass.", "Masses are in electron masses, at the polar phonons' energy from each band edge, and α is the Fröhlich coupling. The model leaves out short-range forces, which can trap a carrier whatever its α.", "Here k is in the reciprocal vectors of the cell that is given.", "The remaining notes are on the crystal's structure and ground state.", "The gap in r²SCAN+rVV10 is typically 20 to 30% too narrow, by our tests."], "caution": "Some of these results are doubtful; see the notes after them.", "values": {"electron_frohlich_coupling": 1.32, "electron_polaron_binding_meV": 35, "electron_polaron_mass_m_e": 0.59, "hole_frohlich_coupling": 1.81, "hole_polaron_binding_meV": 48, "hole_polaron_mass_m_e": 1.1, "mean_longitudinal_polar_phonon_meV": 26}, "structure": {"cell": {"a": 4.279, "b": 17.675, "c": 7.38}, "sites": [["La", "4a", 0, 0.0532, 0], ["La", "4a", 0, 0.3154, 0.029], ["Se", "4a", 0, 0.3082, 0.4695], ["Se", "4a", 0, 0.4671, 0.2047], ["S", "4a", 0, 0.1095, 0.3643]], "relaxed_in": "r²SCAN+rVV10", "starting_structure": "a calculated one from the Alexandria database"}, "ground_state": {"method": "r²SCAN+rVV10", "program": "dft", "energy_above_hull_meV_per_atom": 80, "magnetic_order": "none"}, "notes_on_the_results": {"notes": ["ε∞ is 7.23 and ε₀ is 18.2, and 1/ε∞ − 1/ε₀, as a mean over directions, is 0.0832. The longitudinal polar modes that screen most lie between 15 and 38 meV.", "Electrons, at the zone-boundary point k = (0, 1, 0): the conductivity mass is 0.46, and α uses ⟨√m⟩² = 0.46. Summed over the polar modes, α is 1.32, and with a mean phonon of 26 meV the length √(ħ/2mω) is 17.7 Å. The polaron is bound by 35.0 meV, and its mass is 0.59.", "Holes, at Γ: the conductivity mass is 0.67, and α uses ⟨√m⟩² = 0.85. Summed over the polar modes, α is 1.81, and with a mean phonon of 26 meV the length √(ħ/2mω) is 13.2 Å. The polaron is bound by 47.9 meV, and its mass is 1.1. With the band's anisotropy, the coupling is taken to add to the polaron's mass as α = 2.32 would in a round band. By direction and band, the masses run from about 0.29 to 2.2 or more, so one mass stands for them only roughly.", "With so narrow a calculated gap, ε∞ and a light band's mass can be far off, and the polarons' values with them."]}, "run_times": {"this_property": ["r²SCAN+rVV10 finite-difference Γ-point phonons with their ground state (10 atoms, 120 k-points): 78 s on 16 vCPUs (AMD EPYC).", "r²SCAN DFPT permittivity and Born charges with their ground state (10 atoms, 120 k-points, further k-points of its own for the field's response): 27 s on 16 vCPUs (AMD EPYC).", "r²SCAN+rVV10 single point with band energies, 2 runs (10 atoms, 40 k-points, bands at 56 k-points): 7 to 11 s each on 16 vCPUs (AMD EPYC).", "Together these used 33 vCPU-minutes."]}}